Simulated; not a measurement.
{"formula": "CrAsO4", "space_group": "Pnma", "property": "core-level shift in X-ray photoemission", "of": {"line": "O 1s", "reference": "IrO₂, in space group 136"}, "method": {"name": "r²SCAN without a U or spin–orbit coupling, with a core electron taken out of one atom in a supercell of 96 atoms, and the valence electrons relaxed (ΔSCF). Our own script subtracts the reference crystal's result", "program": "VASP 6.6.1, with our DFT code and pydefect 0.10.1 for a charged supercell's images", "known_error": "Our only tests on magnets were ten lines of Fe, Co, Ni, NiO, Co₃Sn₂S₂, CuBi₂O₄ and VN (to which r²SCAN gives moments), of which divalent Cu's lay 1.5 eV below the measured one, and the others from 0.7 below to 0.4 above, while in ionic oxides without moments most lines were about 1 eV too high."}, "notes": ["The spins were started in the crystal's ferromagnetic order, but without its U. The reference, IrO₂, is calculated with no moments allowed, so any shift includes what the moments themselves do.", "The hole leaves the supercell charged. The screening part includes a correction of +0.43 eV for its periodic images, with the electrons' permittivity of 4.5 to 4.8 that our DFT code gives in PBEsol+U.", "Counted from the valence band's top, as the known error's measurements of such crystals are too, a shift tells as much of that top as of the atom's charge. Counted from the Fermi level, as most spectra are, the line would lie higher by up to that top's real distance from the conduction band. The top is r²SCAN's, whose error differs between kinds of state, so a small shift between two crystals with unlike tops may be the functional's.", "The sites of O are numbered as the structure lists them, and a value without a site is the mean over its atoms.", "A positive shift is a higher binding energy than the reference's. The initial-state part is from the level's depth in the ground state, and the screening part is positive where the hole is screened less well than in the reference. Satellites, vibrations and surfaces are left out.", "The level's depth is from the crystal's own cell, and the screening part from two runs of the supercell with the same settings, with the hole and without. There the hole's atom is a species of its own, and the others may have softer PAW files.", "The reference was calculated at its measured structure.", "The remaining notes are on the crystal's structure and ground state.", "A real form can lie above another if it is made at high pressure or temperature. DFT can also misrank two forms, as r²SCAN puts rutile above anatase, and hcp Co above bcc.", "In our tests on oxides, the gap in r²SCAN with a U missed measured ones by 0.5 eV on average, and was about as often too wide as too narrow.", "r²SCAN+U can choose the wrong magnetic order, or give one to a crystal that really has none."], "caution": "The crystal's structure or ground state is in some doubt; see the notes after the results.", "structure": {"cell": {"a": 8.991, "b": 6.28, "c": 4.778}, "sites": [["Cr", "4a", 0, 0, 0], ["As", "4c", 0.1807, 0.25, 0.4775], ["O", "4c", 0.1144, 0.25, 0.8162], ["O", "4c", 0.3707, 0.25, 0.4125], ["O", "8d", 0.1253, 0.0246, 0.3267]], "relaxed_in": "r²SCAN+U (U = 1 eV on Cr)", "starting_structure": "a calculated one from the Materials Project"}, "values": {"binding_energy_from_the_valence_band_top_eV": 529.91, "binding_energy_shift_eV": -0.09, "initial_state_part_eV": -1.8, "screening_part_eV": 1.71, "binding_energy_from_the_valence_band_top_by_site_eV": {"O1": 530.19, "O2": 530.25, "O3": 529.6}, "binding_energy_shift_by_site_eV": {"O1": 0.19, "O2": 0.25, "O3": -0.4}, "initial_state_part_by_site_eV": {"O1": -1.41, "O2": -1.38, "O3": -2.21}, "screening_part_by_site_eV": {"O1": 1.6, "O2": 1.64, "O3": 1.81}, "counted_from": "the valence band's top", "reference_counted_from": "the Fermi level"}, "ground_state": {"method": "r²SCAN+U", "program": "our DFT code", "energy_above_hull_meV_per_atom": 19, "magnetic_order": "ferromagnetic", "kind_of_order_is_decided_in_this_method": false}, "notes_on_the_results": {"notes": ["The remaining notes are on the crystal's structure and ground state.", "The crystal lies 19 meV per atom above another structure of this formula, one from our own calculations in space group Pbcn.", "The magnetic order is undecided, since the lowest states are too close to rank with confidence.", "The gap depends on the order: in r²SCAN+U and on the same k-points, another state, with opposed spins and no net moment, has a gap that is 0.28 eV wider."]}, "run_times": {"this_property": ["Our DFT code, PBEsol+U DFPT permittivity and Born charges with their ground state (24 atoms, 72 k-points, further k-points of its own for the field's response, spin-polarised): 55 s on 16 vCPUs (AMD EPYC).", "pydefect, image-charge correction: 2 s on 4 vCPUs (AMD EPYC).", "Its runs, timed or not, include those on its reference."]}}